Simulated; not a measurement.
{"formula": "LiSrSb", "space_group": "Pnma", "property": "effective masses", "method": {"name": "r²SCAN+rVV10 without spin–orbit coupling or phonons, as the bare bands' conductivity masses, averaged over each edge's carriers at 300 K", "program": "The DFT code and BoltzTraP2 26.3.1", "known_error": "In our tests against HSE06 with spin–orbit coupling, r²SCAN's mean masses were 8% off for the electrons of 12 semiconductors and 13% off for the holes of nine, which were mostly too light."}, "notes": ["A carrier's mass is the harmonic mean over directions.", "The distance to the next band is the least at one k-point, among the states within 0.1 eV of the edge.", "Spin–orbit coupling on its heavy atoms can change the masses markedly.", "The remaining notes are on the crystal's structure and ground state.", "Without spin–orbit coupling, a narrow gap in r²SCAN+rVV10 of a compound of Sb, Te, Hg or Tl can be too wide as well as too narrow.", "With spin–orbit coupling a gap in r²SCAN+rVV10 is usually too narrow, so it needn't be nearer the real one than the gap without."], "structure": {"cell": {"a": 8.026, "b": 4.814, "c": 8.43}, "sites": [["Li", "4c", 0.1588, 0.25, 0.0757], ["Sr", "4c", 0.0033, 0.25, 0.7079], ["Sb", "4c", 0.2767, 0.25, 0.4067]], "relaxed_in": "r²SCAN+rVV10", "starting_structure": "a measured one from the Crystallography Open Database"}, "values": {"electron_mass_mₑ": 0.43, "electron_masses_by_direction_mₑ": {"along b": 0.2, "along a": 0.84, "along c": 1.2}, "electron_density_of_states_mass_mₑ": 0.62, "effective_density_of_conduction_states_at_300_K_per_cm3": 1.2e+19, "conduction_bottom_at": "Γ", "distance_to_the_next_conduction_band_eV": 0.46, "hole_mass_mₑ": 0.35, "hole_masses_by_direction_mₑ": {"along a": 0.18, "along c": 0.55, "along b": 0.8}, "hole_density_of_states_mass_mₑ": 0.42, "effective_density_of_valence_states_at_300_K_per_cm3": 6.8e+18, "valence_top_at": "Γ", "distance_to_the_next_valence_band_eV": 0.08}, "ground_state": {"method": "r²SCAN+rVV10", "program": "dft", "energy_above_hull_meV_per_atom": 0, "magnetic_order": "none"}, "run_times": {"this_property": ["r²SCAN+rVV10 single point with band energies, 6 runs (12 atoms, 45 k-points): from 5 s (bands at 39 k-points) to 16 s (bands at 249 k-points) on 16 vCPUs (AMD EPYC), summing to 77 s.", "BoltzTraP2, band interpolation and Boltzmann transport (12 atoms, 5 bands, 654 irreducible k-points): 16 s on 4 vCPUs (AMD EPYC).", "Together these used 22 vCPU-minutes."]}}